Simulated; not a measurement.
{"series": "Cl on Se in ZnSe", "what_changes": "the dopant's concentration, and with it the shape of its ordered array", "about": "These values are gathered from the members' own records, and the series may have further members that aren't given here. A pair of members is compared in the methods that have both. The methods disagree on it if two put it in opposite orders, each by more than any stated margin, and it's otherwise too close to tell if one is within that margin. Signs are counted likewise. A percentage is null where the mean size is within the margin. Agreement between methods doesn't show that they're right.", "quantities": [{"quantity": "free electrons for each dopant, with holes negative", "methods_and_checks": ["Plane-wave PAW calculations in VASP 6.6.1 (our patched build) of ordered supercells with the undoped lattice, on r²SCAN's structures (with rVV10 in a layered host), with no spin–orbit coupling. Our own script unfolds their bands onto the host's."], "members": [{"member": "1.56% of the Se sites (3.4×10²⁰ cm⁻³)", "r²SCAN": 1.0, "TASK": 1.0, "LAK": 1.0}, {"member": "3.12% of the Se sites (6.9×10²⁰ cm⁻³)", "HSE06": 1.0, "r²SCAN": 1.0, "TASK": 1.0, "LAK": 1.0}, {"member": "6.25% of the Se sites (1.4×10²¹ cm⁻³)", "HSE06": 1.0, "r²SCAN": 1.0, "TASK": 1.0, "LAK": 1.0}], "agreement": {"margin": 0.15, "all methods": {"on_each_member's_sign": {"agree": 3, "disagree": 0}, "on_each_pair's_order": {"agree": 0, "disagree": 0, "too_close_to_tell": 3}}, "TASK against r²SCAN": {"on_each_member's_sign": {"agree": 3, "disagree": 0}, "on_each_pair's_order": {"agree": 0, "disagree": 0, "too_close_to_tell": 3}, "mean_difference": 0.0, "mean_absolute_difference_as_percent_of_the_mean_size": 0.0, "mean_absolute_difference_in_changes_between_members_as_percent_of_their_mean_size": null}, "LAK against r²SCAN": {"on_each_member's_sign": {"agree": 3, "disagree": 0}, "on_each_pair's_order": {"agree": 0, "disagree": 0, "too_close_to_tell": 3}, "mean_difference": 0.0, "mean_absolute_difference_as_percent_of_the_mean_size": 0.0, "mean_absolute_difference_in_changes_between_members_as_percent_of_their_mean_size": null}, "HSE06 against r²SCAN": {"on_each_member's_sign": {"agree": 2, "disagree": 0}, "on_each_pair's_order": {"agree": 0, "disagree": 0, "too_close_to_tell": 1}, "mean_difference": 0.0, "mean_absolute_difference_as_percent_of_the_mean_size": 0.0, "mean_absolute_difference_in_changes_between_members_as_percent_of_their_mean_size": null}}}, {"quantity": "the change in the gap between the host's band edges, at the undoped lattice, in eV", "methods_and_checks": ["Plane-wave PAW calculations in VASP 6.6.1 (our patched build) of ordered supercells with the undoped lattice, on r²SCAN's structures (with rVV10 in a layered host), with no spin–orbit coupling. Our own script unfolds their bands onto the host's. None of these functionals has the carriers' dynamical screening, which narrows a real doped crystal's gap, and only the hybrid has part of their exchange. The gap's narrowing by carriers missed our check: for Si in β-Ga₂O₃ and Zn in GaAs, HSE06 gave only about 12% of that inferred from measurements, and the meta-GGAs about 5%. For 11 isovalent dopants in tetrahedral hosts and In₂O₃, HSE06's change of gap, with the lattice free, always had the measured sign, and a median error of 0.02 eV, or 18% (15 to 34% in the meta-GGAs). It missed our check on the differences between one host's dopants. The array's shape matters. For 147 dopants in two shapes of cell, scaled to one concentration, r²SCAN's change of gap differed by a median of 0.012 eV (28% of it), and for one in ten by over 0.04 eV, or more than its own size. The edges are the host's own, at Γ and at Γ, and each is the mean of any states that the dopant splits, at one k-point of the cell. Its own states, a split-off one or another valley may lie further into the gap."], "members": [{"member": "1.56% of the Se sites (3.4×10²⁰ cm⁻³)", "r²SCAN": -0.029, "TASK": -0.04, "LAK": -0.038}, {"member": "3.12% of the Se sites (6.9×10²⁰ cm⁻³)", "HSE06": -0.081, "r²SCAN": -0.026, "TASK": -0.042, "LAK": -0.038}, {"member": "6.25% of the Se sites (1.4×10²¹ cm⁻³)", "HSE06": -0.114, "r²SCAN": -0.042, "TASK": -0.068, "LAK": -0.061}], "agreement": {"margin": 0.01, "all methods": {"on_each_member's_sign": {"agree": 3, "disagree": 0}, "on_each_pair's_order": {"agree": 2, "disagree": 0, "too_close_to_tell": 1}}, "TASK against r²SCAN": {"on_each_member's_sign": {"agree": 3, "disagree": 0}, "on_each_pair's_order": {"agree": 2, "disagree": 0, "too_close_to_tell": 1}, "mean_difference": -0.0177, "mean_absolute_difference_as_percent_of_the_mean_size": 54.6, "mean_absolute_difference_in_changes_between_members_as_percent_of_their_mean_size": 93.8}, "LAK against r²SCAN": {"on_each_member's_sign": {"agree": 3, "disagree": 0}, "on_each_pair's_order": {"agree": 2, "disagree": 0, "too_close_to_tell": 1}, "mean_difference": -0.0133, "mean_absolute_difference_as_percent_of_the_mean_size": 41.2, "mean_absolute_difference_in_changes_between_members_as_percent_of_their_mean_size": 62.5}, "HSE06 against r²SCAN": {"on_each_member's_sign": {"agree": 2, "disagree": 0}, "on_each_pair's_order": {"agree": 1, "disagree": 0}, "mean_difference": -0.0635, "mean_absolute_difference_as_percent_of_the_mean_size": 186.8, "mean_absolute_difference_in_changes_between_members_as_percent_of_their_mean_size": 106.2}}}, {"quantity": "the change in the gap once the lattice is free, in eV", "methods_and_checks": ["Plane-wave PAW calculations in VASP 6.6.1 (our patched build) of ordered supercells with the undoped lattice, on r²SCAN's structures (with rVV10 in a layered host), with no spin–orbit coupling. Our own script unfolds their bands onto the host's. None of these functionals has the carriers' dynamical screening, which narrows a real doped crystal's gap, and only the hybrid has part of their exchange. The gap's narrowing by carriers missed our check: for Si in β-Ga₂O₃ and Zn in GaAs, HSE06 gave only about 12% of that inferred from measurements, and the meta-GGAs about 5%. For 11 isovalent dopants in tetrahedral hosts and In₂O₃, HSE06's change of gap, with the lattice free, always had the measured sign, and a median error of 0.02 eV, or 18% (15 to 34% in the meta-GGAs). It missed our check on the differences between one host's dopants. The array's shape matters. For 147 dopants in two shapes of cell, scaled to one concentration, r²SCAN's change of gap differed by a median of 0.012 eV (28% of it), and for one in ten by over 0.04 eV, or more than its own size. The edges are the host's own, at Γ and at Γ, and each is the mean of any states that the dopant splits, at one k-point of the cell. Its own states, a split-off one or another valley may lie further into the gap. To that is added the undoped host's change of gap, in r²SCAN, under the strain that would free the doped cell."], "members": [{"member": "1.56% of the Se sites (3.4×10²⁰ cm⁻³)", "r²SCAN": -0.05, "TASK": -0.061, "LAK": -0.059}, {"member": "3.12% of the Se sites (6.9×10²⁰ cm⁻³)", "HSE06": -0.12, "r²SCAN": -0.065, "TASK": -0.082, "LAK": -0.077}, {"member": "6.25% of the Se sites (1.4×10²¹ cm⁻³)", "HSE06": -0.179, "r²SCAN": -0.107, "TASK": -0.133, "LAK": -0.127}], "agreement": {"margin": 0.01, "all methods": {"on_each_member's_sign": {"agree": 3, "disagree": 0}, "on_each_pair's_order": {"agree": 3, "disagree": 0}}, "TASK against r²SCAN": {"on_each_member's_sign": {"agree": 3, "disagree": 0}, "on_each_pair's_order": {"agree": 3, "disagree": 0}, "mean_difference": -0.018, "mean_absolute_difference_as_percent_of_the_mean_size": 24.3, "mean_absolute_difference_in_changes_between_members_as_percent_of_their_mean_size": 26.3}, "LAK against r²SCAN": {"on_each_member's_sign": {"agree": 3, "disagree": 0}, "on_each_pair's_order": {"agree": 3, "disagree": 0}, "mean_difference": -0.0137, "mean_absolute_difference_as_percent_of_the_mean_size": 18.5, "mean_absolute_difference_in_changes_between_members_as_percent_of_their_mean_size": 19.3}, "HSE06 against r²SCAN": {"on_each_member's_sign": {"agree": 2, "disagree": 0}, "on_each_pair's_order": {"agree": 1, "disagree": 0}, "mean_difference": -0.0635, "mean_absolute_difference_as_percent_of_the_mean_size": 73.8, "mean_absolute_difference_in_changes_between_members_as_percent_of_their_mean_size": 40.5}}}, {"quantity": "the Fermi level's depth into the conduction band, in eV", "methods_and_checks": ["Plane-wave PAW calculations in VASP 6.6.1 (our patched build) of ordered supercells with the undoped lattice, on r²SCAN's structures (with rVV10 in a layered host), with no spin–orbit coupling. Our own script unfolds their bands onto the host's. The rise of the absorption edge, or of the Fermi level over the valence edge, missed our check: for 10 donors in oxides and GaN, HSE06's was always above the measured one, by a median of 0.24 eV, or 82%, and the meta-GGAs' by 0.23 to 0.29 eV. It had the right order in 39 of the 41 pairs of one lab's samples that differ by over 0.05 eV. Between two shapes of cell, for 120 donors and acceptors in r²SCAN, the dopant's effect on the Fermi level differed by a median of 0.006 eV (2% of its depth), and for one in ten by over 0.04 eV (9%). Its effect on the mass differed by under 4% of the mass for nine in ten."], "members": [{"member": "1.56% of the Se sites (3.4×10²⁰ cm⁻³)", "r²SCAN": 0.853, "TASK": 0.746, "LAK": 0.771}, {"member": "3.12% of the Se sites (6.9×10²⁰ cm⁻³)", "HSE06": 1.175, "r²SCAN": 1.127, "TASK": 1.006, "LAK": 1.023}, {"member": "6.25% of the Se sites (1.4×10²¹ cm⁻³)", "HSE06": 1.44, "r²SCAN": 1.338, "TASK": 1.211, "LAK": 1.214}], "agreement": {"margin": 0.03, "all methods": {"on_each_member's_sign": {"agree": 3, "disagree": 0}, "on_each_pair's_order": {"agree": 3, "disagree": 0}}, "TASK against r²SCAN": {"on_each_member's_sign": {"agree": 3, "disagree": 0}, "on_each_pair's_order": {"agree": 3, "disagree": 0}, "mean_difference": -0.118, "mean_absolute_difference_as_percent_of_the_mean_size": 10.7, "mean_absolute_difference_in_changes_between_members_as_percent_of_their_mean_size": 4.1}, "LAK against r²SCAN": {"on_each_member's_sign": {"agree": 3, "disagree": 0}, "on_each_pair's_order": {"agree": 3, "disagree": 0}, "mean_difference": -0.103, "mean_absolute_difference_as_percent_of_the_mean_size": 9.3, "mean_absolute_difference_in_changes_between_members_as_percent_of_their_mean_size": 8.7}, "HSE06 against r²SCAN": {"on_each_member's_sign": {"agree": 2, "disagree": 0}, "on_each_pair's_order": {"agree": 1, "disagree": 0}, "mean_difference": 0.075, "mean_absolute_difference_as_percent_of_the_mean_size": 6.1, "mean_absolute_difference_in_changes_between_members_as_percent_of_their_mean_size": 25.6}}}, {"quantity": "the electrons' optical mass, in free electron masses", "methods_and_checks": ["Plane-wave PAW calculations in VASP 6.6.1 (our patched build) of ordered supercells with the undoped lattice, on r²SCAN's structures (with rVV10 in a layered host), with no spin–orbit coupling. Our own script unfolds their bands onto the host's. The masses missed our check against measured plasma energies: for 10 pairs of host and dopant, HSE06's median error was 32%, and the meta-GGAs' 19 to 34%. In HSE06, Mo in In₂O₃ got no mass, and counts as a miss. P in Ge was within 1%, Sn in In₂O₃ about 10% too light, C in GaAs 45% too heavy, and Nb in SrTiO₃ 65% too light. Two labs' masses for Al in ZnO themselves differ by a factor of 1.8. Between two shapes of cell, for 120 donors and acceptors in r²SCAN, the dopant's effect on the Fermi level differed by a median of 0.006 eV (2% of its depth), and for one in ten by over 0.04 eV (9%). Its effect on the mass differed by under 4% of the mass for nine in ten."], "members": [{"member": "1.56% of the Se sites (3.4×10²⁰ cm⁻³)", "r²SCAN": 0.306, "TASK": 0.327, "LAK": 0.322}, {"member": "3.12% of the Se sites (6.9×10²⁰ cm⁻³)", "HSE06": 0.374, "r²SCAN": 0.4, "TASK": 0.419, "LAK": 0.416}, {"member": "6.25% of the Se sites (1.4×10²¹ cm⁻³)", "HSE06": 0.401, "r²SCAN": 0.42, "TASK": 0.439, "LAK": 0.424}], "agreement": {"margin": 0.03, "all methods": {"on_each_member's_sign": {"agree": 3, "disagree": 0}, "on_each_pair's_order": {"agree": 2, "disagree": 0, "too_close_to_tell": 1}}, "TASK against r²SCAN": {"on_each_member's_sign": {"agree": 3, "disagree": 0}, "on_each_pair's_order": {"agree": 2, "disagree": 0, "too_close_to_tell": 1}, "mean_difference": 0.0197, "mean_absolute_difference_as_percent_of_the_mean_size": 5.2, "mean_absolute_difference_in_changes_between_members_as_percent_of_their_mean_size": 1.8}, "LAK against r²SCAN": {"on_each_member's_sign": {"agree": 3, "disagree": 0}, "on_each_pair's_order": {"agree": 2, "disagree": 0, "too_close_to_tell": 1}, "mean_difference": 0.012, "mean_absolute_difference_as_percent_of_the_mean_size": 3.2, "mean_absolute_difference_in_changes_between_members_as_percent_of_their_mean_size": 10.5}, "HSE06 against r²SCAN": {"on_each_member's_sign": {"agree": 2, "disagree": 0}, "on_each_pair's_order": {"agree": 0, "disagree": 0, "too_close_to_tell": 1}, "mean_difference": -0.0225, "mean_absolute_difference_as_percent_of_the_mean_size": 5.5, "mean_absolute_difference_in_changes_between_members_as_percent_of_their_mean_size": null}}}, {"quantity": "the electrons' optical mass over that of the undoped host's rigid bands with as many, less one, in %", "methods_and_checks": ["Plane-wave PAW calculations in VASP 6.6.1 (our patched build) of ordered supercells with the undoped lattice, on r²SCAN's structures (with rVV10 in a layered host), with no spin–orbit coupling. Our own script unfolds their bands onto the host's. Between two shapes of cell, for 120 donors and acceptors in r²SCAN, the dopant's effect on the Fermi level differed by a median of 0.006 eV (2% of its depth), and for one in ten by over 0.04 eV (9%). Its effect on the mass differed by under 4% of the mass for nine in ten."], "members": [{"member": "1.56% of the Se sites (3.4×10²⁰ cm⁻³)", "r²SCAN": 2.0, "TASK": 2.0, "LAK": 4.0}, {"member": "3.12% of the Se sites (6.9×10²⁰ cm⁻³)", "HSE06": 1.0, "r²SCAN": 3.0, "TASK": 2.0, "LAK": 4.0}, {"member": "6.25% of the Se sites (1.4×10²¹ cm⁻³)", "HSE06": 2.0, "r²SCAN": 3.0, "TASK": 2.0, "LAK": 3.0}], "agreement": {"margin": 8.0, "all methods": {"on_each_member's_sign": {"agree": 0, "disagree": 0, "too_close_to_tell": 3}, "on_each_pair's_order": {"agree": 0, "disagree": 0, "too_close_to_tell": 3}}, "TASK against r²SCAN": {"on_each_member's_sign": {"agree": 0, "disagree": 0, "too_close_to_tell": 3}, "on_each_pair's_order": {"agree": 0, "disagree": 0, "too_close_to_tell": 3}, "mean_difference": -0.667, "mean_absolute_difference_as_percent_of_the_mean_size": null, "mean_absolute_difference_in_changes_between_members_as_percent_of_their_mean_size": null}, "LAK against r²SCAN": {"on_each_member's_sign": {"agree": 0, "disagree": 0, "too_close_to_tell": 3}, "on_each_pair's_order": {"agree": 0, "disagree": 0, "too_close_to_tell": 3}, "mean_difference": 1.0, "mean_absolute_difference_as_percent_of_the_mean_size": null, "mean_absolute_difference_in_changes_between_members_as_percent_of_their_mean_size": null}, "HSE06 against r²SCAN": {"on_each_member's_sign": {"agree": 0, "disagree": 0, "too_close_to_tell": 2}, "on_each_pair's_order": {"agree": 0, "disagree": 0, "too_close_to_tell": 1}, "mean_difference": -1.5, "mean_absolute_difference_as_percent_of_the_mean_size": null, "mean_absolute_difference_in_changes_between_members_as_percent_of_their_mean_size": null}}}, {"quantity": "the rise of the vertical absorption edge with electrons, at the undoped lattice, in eV", "methods_and_checks": ["Plane-wave PAW calculations in VASP 6.6.1 (our patched build) of ordered supercells with the undoped lattice, on r²SCAN's structures (with rVV10 in a layered host), with no spin–orbit coupling. Our own script unfolds their bands onto the host's. None of these functionals has the carriers' dynamical screening, which narrows a real doped crystal's gap, and only the hybrid has part of their exchange. The rise of the absorption edge, or of the Fermi level over the valence edge, missed our check: for 10 donors in oxides and GaN, HSE06's was always above the measured one, by a median of 0.24 eV, or 82%, and the meta-GGAs' by 0.23 to 0.29 eV. It had the right order in 39 of the 41 pairs of one lab's samples that differ by over 0.05 eV."], "members": [{"member": "1.56% of the Se sites (3.4×10²⁰ cm⁻³)", "r²SCAN": 0.884, "TASK": 0.768, "LAK": 0.792}, {"member": "3.12% of the Se sites (6.9×10²⁰ cm⁻³)", "HSE06": 1.192, "r²SCAN": 1.196, "TASK": 1.061, "LAK": 1.079}, {"member": "6.25% of the Se sites (1.4×10²¹ cm⁻³)", "HSE06": 1.454, "r²SCAN": 1.42, "TASK": 1.27, "LAK": 1.272}], "agreement": {"margin": 0.03, "all methods": {"on_each_member's_sign": {"agree": 3, "disagree": 0}, "on_each_pair's_order": {"agree": 3, "disagree": 0}}, "TASK against r²SCAN": {"on_each_member's_sign": {"agree": 3, "disagree": 0}, "on_each_pair's_order": {"agree": 3, "disagree": 0}, "mean_difference": -0.134, "mean_absolute_difference_as_percent_of_the_mean_size": 11.5, "mean_absolute_difference_in_changes_between_members_as_percent_of_their_mean_size": 6.3}, "LAK against r²SCAN": {"on_each_member's_sign": {"agree": 3, "disagree": 0}, "on_each_pair's_order": {"agree": 3, "disagree": 0}, "mean_difference": -0.119, "mean_absolute_difference_as_percent_of_the_mean_size": 10.2, "mean_absolute_difference_in_changes_between_members_as_percent_of_their_mean_size": 10.4}, "HSE06 against r²SCAN": {"on_each_member's_sign": {"agree": 2, "disagree": 0}, "on_each_pair's_order": {"agree": 1, "disagree": 0}, "mean_difference": 0.015, "mean_absolute_difference_as_percent_of_the_mean_size": 1.5, "mean_absolute_difference_in_changes_between_members_as_percent_of_their_mean_size": 17.0}}}, {"quantity": "the lattice's mean linear strain over the dopants' density, in Å³", "methods_and_checks": [{"for": ["1.56% of the Se sites (3.4×10²⁰ cm⁻³)"], "about": "r²SCAN in VASP 6.6.1 (our patched build): the stress of an ordered supercell, relaxed at the undoped lattice, over the host's stiffness. Against measured lattices, for 17 dopants in Si, Ge, diamond, GaAs, GaSb and two oxides, the median error in the strain over the dopants' density was 0.25 Å³, or 9%, with every sign right, which passed our check. In those oxides, Nb's in SrTiO₃ was 1% too large, and Sn's in In₂O₃ 37% too small. It has no layered host."}, {"for": ["3.12% of the Se sites (6.9×10²⁰ cm⁻³)", "6.25% of the Se sites (1.4×10²¹ cm⁻³)"], "about": "r²SCAN in VASP 6.6.1 (our patched build): the stress of an ordered supercell, relaxed at the undoped lattice, over the host's stiffness. Against measured lattices, for 17 dopants in Si, Ge, diamond, GaAs, GaSb and two oxides, the median error in the strain over the dopants' density was 0.25 Å³, or 9%, with every sign right, which passed our check. In those oxides, Nb's in SrTiO₃ was 1% too large, and Sn's in In₂O₃ 37% too small. It has no layered host. "}], "members": [{"member": "1.56% of the Se sites (3.4×10²⁰ cm⁻³)", "r²SCAN": 4.73}, {"member": "3.12% of the Se sites (6.9×10²⁰ cm⁻³)", "r²SCAN": 4.43}, {"member": "6.25% of the Se sites (1.4×10²¹ cm⁻³)", "r²SCAN": 3.69}]}]}